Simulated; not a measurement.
{"formula": "CaCrO4", "space_group": "I4_1/amd", "property": "point defect", "of": {"defect": "N on O's site"}, "method": {"name": "r²SCAN supercell at one k-point, searched from several starting structures in PBEsol, relaxed in VASP, given its energies by single points in our DFT code, corrected for its size, and set against HSE06's band edges", "program": "VASP 6.6.1 for the supercells' structures, with our DFT code for their energies, our DFT code for the band edges and the permittivity, and pydefect 0.10.1 for the correction", "known_error": "Twenty-four acceptors' levels were 0.26 eV from measured ones on average, and mostly too deep, and localised holes were up to 0.8 eV too deep; formation energies were 0.5 eV off for Schottky and Frenkel pairs, nearly all in halides, and a like calculation of neutral oxygen vacancies was 0.8 eV off. All those tests but the oxygen vacancies' had VASP's energies for the supercells, and not our DFT code's. The cells weren't relaxed again in our DFT code, which would usually change the energies only slightly. A capture's relaxation and emission peak are more sensitive to that."}, "notes": ["Charges from +3 to −1 were calculated, in a supercell of 48 atoms whose images lie 9.6 Å apart. There, at one mean-value k-point, away from Γ, VASP relaxed 18 defect structures with PBEsol, and then, with r²SCAN, the best at each charge that the defect held. A relaxation stops, often at its first step in the second functional, once it is predicted to gain under 4 meV more in the first or 8 meV in the second, and that gain is counted. One that runs out of steps may have up to 50 meV left. The size correction (after Kumagai and Oba) uses a static permittivity of 7.0 to 9.9 by axis.", "N₂ and O₂ are taken as no richer than at 1000 K and 1 bar, and all else is at 0 K.", "The remaining notes are on the crystal's structure and ground state.", "In a chromate or an alkali metal's vanadate, the gap in r²SCAN can be too wide, as four were by 15 to 23% in our tests."], "caution": "Some of these results are doubtful; see the notes after them.", "structure": {"origin_choice": 2, "cell": {"a": 7.23, "c": 6.254}, "sites": [["Ca", "4a", 0, 0.75, 0.125], ["Cr", "4b", 0, 0.25, 0.375], ["O", "16h", 0, 0.0702, 0.2154]], "relaxed_in": "r²SCAN", "starting_structure": "a measured one from the Crystallography Open Database"}, "values": {"host_band_gap_eV": 3.69, "stable_charges": null, "transition_levels": [{"charges": "+3/+2", "above_valence_band_eV": null, "below_conduction_band_eV": null}, {"charges": "+2/+1", "above_valence_band_eV": null, "below_conduction_band_eV": null}, {"charges": "+1/0", "above_valence_band_eV": null, "below_conduction_band_eV": null}, {"charges": "0/-1", "above_valence_band_eV": 2.55, "below_conduction_band_eV": 1.14, "kind": "hole localised at the defect"}], "formation_energy_with_fermi_level_at_valence_band_top_eV": {"+3": null, "+2": null, "+1": null, "0": 4.11, "-1": 6.66}, "formation_energy_with_fermi_level_in_mid_gap_eV": null, "growth_for_these_energies": {"favours_the_defect": "most", "chemical_potentials_from_elements_at_0_K_eV": {"N": -1.03, "O": -1.61}, "in_equilibrium_with": ["N₂ gas at 1000 K and 1 bar", "solid Ca₅Cr₃O₁₂ from the Materials Project", "solid CaCr₂O₄ from the Materials Project"]}, "unpaired_electrons": {"+3": null, "+2": null, "+1": 0, "0": 1, "-1": 0}, "capture_of_a_carrier": {"charge_before": 0, "captures": "electron", "zero_phonon_line_eV": 1.14, "relaxation_energy_eV": 0.6, "mean_phonon_energy_meV": 74, "huang_rhys_factor": 8.1, "classical_barrier_to_nonradiative_capture_eV": 0.12, "emission_peak_if_radiative_eV": 0.54, "emission_width_at_300_K_eV": 0.53}}, "ground_state": {"method": "r²SCAN", "program": "our DFT code", "energy_above_hull_meV_per_atom": 0, "magnetic_order": "none"}, "notes_on_the_results": {"notes": ["Aligned by the mean electrostatic potential, HSE06's valence-band top lies 0.67 eV below r²SCAN's, and its conduction-band bottom 0.45 eV above r²SCAN's, whose gap is 2.58 eV with the supercell's settings. Unless it is said below, a deep level stays put while those edges move, so its depth changes by that edge's shift.", "The formation energies and levels are from single points in our DFT code with r²SCAN, at the same k-point, on the structures that VASP relaxed: the perfect cell's and the defect's at charges of +3, +2, +1, 0 and −1, and also as the trapped hole distorts it. The elements' energies are our DFT code's too, as the chemical potentials are. The structures, the spins, the orbitals that decide which states count and the relaxation that follows a capture are VASP's. So are r²SCAN's own gap and band edges above, and the energy by which the perfect crystal traps a carrier, which therefore compares only roughly with the energies here.", "At the level (0/−1) the hole is localised on and around one N (one with 2 Ca and 1 Cr neighbours). Its energy is taken from the orbital that it empties, in the distorted cell with that orbital filled, since r²SCAN would spread it out, and moves with the valence-band top from r²SCAN to HSE06.", "At a charge of −1, it has 1 Cr at 1.60 Å, where O had 1 Cr at 1.64 Å. At a charge of +2, with one unpaired electron and 76% of the atoms' spin on one N and one O, it has 1 O at 1.28 Å and 1 Cr at 1.79 Å, where O had 1 Cr at 1.64 Å, and lies 1.8 Å off the site, and one Cr atom has moved 1.0 Å away from the defect's site. At a charge of +3, it has 2 O at 1.35 to 1.40 Å, where O had 1 Cr at 1.64 Å (of which 1 Cr is now 1.92 Å away), and lies 2.0 Å off the site, and 3 O atoms have moved 0.8 to 1.0 Å off their sites. At a charge of 0 the defect has the localised hole. 43% of its orbital is on one N, with 39% in all on two O and 10% on one Cr nearby. The N's bond to Cr, of 1.60 Å, lengthens by 0.04 Å, and its 2 bonds to Ca, of 2.39 to 2.47 Å, lengthen by between 0.08 and 0.11 Å.", "At a charge of 0 the defect can capture an electron from the conduction-band bottom, which frees 1.14 eV. The atoms then move, by 1.3 amu^½ Å in mass-weighted distance, and give 0.60 eV to phonons, so the emission peaks at 0.54 eV. Of that relaxation, 0.32 eV is the correction for the cell's size, mostly for the ions' polarisation beyond it. The motion and its forces are only those within the cell. By the forces that set off that motion, the phonons' mean energy is 74 meV, and so the Huang–Rhys factor is 8.1. That makes the band 0.50 eV wide at half its height in the cold, and 0.53 eV at 300 K. The two states' parabolas cross 0.12 eV up, which is the classical barrier to capture without light. Any error in HSE06's gap passes into these energies. Stiff modes rule the phonons' mean energy, so the Huang–Rhys factor is a lower bound. The electron is taken from its band's edge, though by this method it first traps itself in this crystal, by 0.30 eV, which would lower the zero-phonon line by as much. In our tests in GaN, this method's emission peaks were 0.15 to 0.9 eV too low.", "Where this defect's charge is +3, +2 or +1, an atom has left its site, or a carrier lies some way off, so the defect has no clear centre. The size correction's point charge is then put at whichever of several places, among the defect's parts, makes the correction largest. One point charge describes so extended a defect only roughly, so those energies and their levels are less sure.", "The closed shell at a charge of +1 came out unstable beside a stable open one, from whose structure it wasn't started. So a lower form or spin of it may have been missed, and its energy and levels aren't settled. That charge may be the lowest in mid-gap, so the energy there isn't settled. By this method a hole also traps itself in the perfect crystal, by 0.40 eV, so no more than the rest of its depth binds it to the defect.", "These numbers aren't settled, and are only for information. With the Fermi level at the valence-band top, the formation energy came out at 3.19 eV at a charge of +1.", "The size correction reaches 2.8 eV, so the energy at a charge of +3 is less sure. By this method, the last hole at a charge of +3 is bound hardly more deeply, if at all, than one that traps itself in the perfect crystal, which gains 0.40 eV with its self-interaction avoided. So it may belong or pass to the host, and that charge may not be stable. Its structure at a charge of +1 isn't described here, and may differ by bonds that are broken or made. At a charge of +3 it has moved so far that it is really an interstitial beside a vacancy. Only the nearest neighbours are listed, so longer bonds may be left out. In such a compound of Cr, HSE06's gap may be too wide as well as too narrow, and the levels' depths err with it. The edges' error also passes into the formation energies of charged states, and of those with a shallow or localised carrier.", "At one or more charges, the potentials at the distant atoms, on which the correction for the supercell's size is aligned, disagree among themselves. So that correction is unusually uncertain there, and the values that it's likeliest to spoil aren't given.", "With two or more holes, this defect may have a lower structure than the search found, since the atoms around it can then bond or move in more ways than were tried. So the values that this is likeliest to change aren't given, and the others are for the structures that were found."]}, "run_times": {"this_property": ["Our DFT code, r²SCAN single point (12 atoms, 4×4×4 k-mesh): 8 s on 4 vCPUs (Intel Xeon Platinum 8488C).", "Our DFT code, HSE06 single point (12 atoms, 4×4×4 k-mesh): 18 s on 16 vCPUs (Intel Xeon).", "Our DFT code, r²SCAN single point with band energies (12 atoms, 5×5×5 k-mesh, bands at 4 k-points): 8 s on 4 vCPUs (Intel Xeon).", "Our DFT code, r²SCAN DFPT Γ-point phonons, permittivity and Born charges with their ground state (12 atoms, 5×5×5 k-mesh, further k-points of its own for the field's response): 21 s on 16 vCPUs (AMD EPYC).", "pydefect, finite-size charge corrections, 27 runs: 2 to 3 s each on 4 vCPUs, summing to 56 s.", "Our DFT code, r²SCAN single point, 7 runs (48 atoms, 1 k-point): from 29 s to 62 s (spin-polarised, charged cell) on 4 vCPUs (Intel Xeon), summing to 4.4 min.", "Our DFT code, r²SCAN single point with band energies (12 atoms, 5×5×5 k-mesh, bands at 14 k-points): 30 s on 4 vCPUs (Intel Xeon).", "Its runs, timed or not, include those on the perfect crystal, and any on an element, but not those behind its hull of competing phases."]}}